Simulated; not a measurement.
{"subject": "A step of wet etching: the Si–O bond of Si(OH)₂F–OSi(OH)₃, attacked in water by F⁻, with 4 further water molecules", "context": "The cluster is a free molecule that stands for one site of SiO₂, with no lattice to hold it. The etchant is met in ammonium fluoride and buffered HF. Clusters and etchants are crossed systematically, so this needn't be a workable etch, and one step's rate isn't a film's etch rate.", "cluster_smiles": "O[Si](O)(O)[O:2][Si:1](O)(O)F", "etchant_smiles": "[F-:3]", "numbered_atoms": "1 is the centre, 2 leaves it, and 3 or an atom like it attacks. Protons on N, O, S and halogens are free to move, so the names are of the starting forms.", "total_charge": -1, "method": {"search": "A learned potential (OrbMol-v2), with a correction for the solvent that we fitted to DFT, searched at random for the complexes, intermediates and saddles, with protons passing directly or by way of the other molecules. It kept only paths on which the named etchant breaks the named bond, though a water may bind the centre too, and which leave the cluster's other bonds whole. So an attack by another of the molecules, on another bond or on a capping group may be faster. Most of that search ran on a quicker network that we taught to copy the potential, which then refined the lowest. All structures are closed shells, so no path by way of radicals, or of the solid's own electrons and holes, was searched.", "structures_and_vibrations": "B3LYP-D4 in PySCF, in a C-PCM continuum of water with SMD's radii (but at least 2 Å for metals), then converged the lowest candidates, followed each saddle downhill to both its ends by relaxations in short steps, and gave the vibrations, by differences of its forces. Its basis is def2-SVP on H to F, and def2-TZVP on heavier atoms without the main groups' f functions, with diffuse functions on N, chalcogens and halogens. Every structure, vibration and energy here is from DFT or beyond. ", "energies": "Final energies are single points by PySCF, in the def2-TZVPD basis with density fitting, in SMD's continuum of water at 25 °C, with SMD18's radii for Br and I and at least 2 Å for each metal. Elements past Kr have def2's scalar-relativistic core potentials, and there is no other relativity, no spin–orbit coupling and no counterpoise correction. The second continuum is C-PCM, with 1.2 times the van der Waals radii (1.32 Å for H, and at least 2.4 Å for metals) and no surface tensions. The values in a vacuum are on the same structures. There most ions with two or more negative charges don't bind their last electrons, which only the basis holds in. CCSD(T) is a composite estimate of its basis limit in a vacuum, with ωB97M-V's solvation energy added: Hartree–Fock in quadruple zeta, MP2's correlation extrapolated from triple and quadruple zeta (both by PySCF), and Psi4's DLPNO-CCSD(T) less its local MP2 in triple zeta, with its normal cut-offs, but for a tight one on pairs and looser ones on triples. The bases are jun-cc-pV(n+d)Z for H, B to F and Al to Cl, cc-pwCVnZ for the d block, and aug-cc-pwCVnZ less its highest diffuse shell for the heavier p block, with core potentials from Cu on. The d block's outer cores and the heavier p block's d shells are correlated, and other cores are frozen. On 14 small reactions of ours, the local approximation was 0.014 eV (0.6% of their mean size) from canonical CCSD(T) on average, and at most 0.04 eV (3%), and bound every complex a little too weakly. ωB97M-V was repeated in def2-QZVPPD, as a check of the basis. Psi4 repeated ωB97M-V as a second code, with PCMSolver's IEF-PCM on the same spheres, in the median of five tilings. It began from PySCF's orbitals in a small basis, and took from PySCF SMD's surface tensions and any core potentials' integrals.", "charges_and_bond_orders": "Charges, Wiberg's bond orders (both in intrinsic atomic orbitals) and frontier levels are ωB97M-V's in SMD. Atoms are numbered by their lines in that point's own structure, and angles are in degrees.", "free_energies": "A free energy adds to each method's energy the zero-point and thermal terms of a rigid rotor and harmonic oscillator, with Grimme's free-rotor entropy for soft modes, at 1 mol/L. Each state is the lowest arrangement that was found for it, with no symmetry number or entropy of conformers, so values are for one bond. Changes of conformer and of hydrogen bonds, the moves of protons away from an intermediate's centre or within the reactants' and products' complexes, and a metal's uptake of water are all taken to be fast.", "barriers_and_rates": "The barrier is the largest rise in free energy along the path, from the separate reactants, their complex, or any intermediate that is reached before that rise's top. B3LYP-D4, with estimated thermal terms, judges which minima off the path are so reached. But where such a minimum seemed deep enough to raise the barrier, and its way in lay within about 30 kJ/mol of that top, ωB97M-V at 25 °C settles it for all methods. Every method's barrier is along the path that is lowest by ωB97M-V, which needn't be its own lowest. Rates are Eyring's, with no tunnelling or recrossing. The continuum is that of pure water at 25 °C at every temperature, which is a rough stand-in for a hot or concentrated bath, and its own entropy is counted in the energy. Bringing molecules together costs a gas's entropy here, so a barrier from the separate reactants probably grows too fast with temperature, by roughly 15 kJ/mol in 100 K, and these rates give no reliable activation energy."}, "known_errors": "These calculations missed their check against measurements, in every method. On 31 measured rates of molecules in water, ωB97M-V's barriers are 13 kJ/mol (17%) off on average, which is over a hundredfold in rate. It orders 49 of 53 clearly different pairs of molecules' rates rightly, but its differences are about as far off as the measured ones are large. Against 19 etch rates of Si, Ge and their compounds, each taken as one site's barrier, it's 27 kJ/mol (30%) off, and orders only 16 of 21 clear pairs rightly, so it doesn't predict selectivities. Its 22 activation energies are 30 kJ/mol (51%) too low on average. No molecule tested an oxidation, fluoride's attack on Si, or any bond of Si or Ge but Si–O, and nothing tested HfO₂, ZrO₂, a low-k film or any III–V compound but AlN. For Si–O bonds, ωB97M-V's barriers are 13 kJ/mol (19%) too high on average for four methylsiloxanes with H₃O⁺ and OH⁻, but 30 (30%) too low against six etch rates of silica. In our own tests, three new searches in place of the one, with an earlier and less thorough way of following them up, moved 102 barriers by 4 kJ/mol (6%) on average, 13 of them by over 10, and by at most 26. Converging and vibrating the structures again in a triple-zeta basis on every atom moved 21 smaller cases' barriers by 1.2 kJ/mol (1.4%) on average, and by at most 4. The forces leave out the grid's response. Adding it, on a finer grid, moved 34 structures' free energies by 0.3 kJ/mol on average (0.4% of a typical barrier), and by at most 3.", "separate_reactants": {"about": "The zero of every level is the cluster alone at 1 mol/L, and the etchant together with its waters at 1 mol/L, each in the continuum. The etchant's waters are arranged as in a further search, for forms with fewer hydrogen bonds, whose softer vibrations lower the free energy. ", "cluster": {"centre": "Si6", "centre's_charge": 2.04, "centre's_neighbours": [{"atoms": "Si6–O5", "group": "O(Si), which leaves", "length_ang": 1.609, "bond_order": 0.73, "charge": -1.03, "hydrogen_bonds_accepted": 0}, {"atoms": "Si6–O7", "group": "OH", "length_ang": 1.621, "bond_order": 0.78, "charge": -0.91, "hydrogen_bonds_accepted": 0, "angle_from_the_leaving_atom": 114}, {"atoms": "Si6–O8", "group": "OH", "length_ang": 1.618, "bond_order": 0.78, "charge": -0.91, "hydrogen_bonds_accepted": 0, "angle_from_the_leaving_atom": 109}, {"atoms": "Si6–F9", "group": "F", "length_ang": 1.608, "bond_order": 0.63, "charge": -0.58, "hydrogen_bonds_accepted": 0, "angle_from_the_leaving_atom": 106}], "highest_filled_eV": -11.588, "lowest_empty_eV": 0.46, "imaginary_modes_counted_as_real_per_cm": ["20i"]}, "etchant_with_its_waters": {"molecules": "F⁻ + 4 H₂O", "highest_filled_eV": -11.175, "imaginary_modes_counted_as_real_per_cm": ["52i", "10i"]}}, "mechanism": "associative: the centre takes a new group, and the bond breaks afterwards", "lowest_path_found": [{"point": "the reactants' complex", "molecules": "Si₂H₅O₆F + F⁻ + 4 H₂O", "free_energy_at_25_C_kJ_per_mol": {"ωB97M-V": 4.6, "PBE0-D3(BJ)": -5.4, "r²SCAN-D4": -10.0, "LC-ωPBE-D3(BJ)": 8.5, "ωB97M-V in C-PCM": -8.1}, "energy_without_thermal_terms_by_ωB97M-V_kJ_per_mol": -94.0, "centre": "Si6", "centre's_charge": 1.99, "centre's_neighbours": [{"atoms": "Si6–O5", "group": "O(Si), which leaves", "length_ang": 1.618, "bond_order": 0.73, "charge": -1.03, "hydrogen_bonds_accepted": 0}, {"atoms": "Si6–O7", "group": "OH", "length_ang": 1.609, "bond_order": 0.82, "charge": -0.96, "hydrogen_bonds_accepted": 0, "angle_from_the_leaving_atom": 112}, {"atoms": "Si6–O8", "group": "OH", "length_ang": 1.629, "bond_order": 0.76, "charge": -0.92, "hydrogen_bonds_accepted": 1, "angle_from_the_leaving_atom": 111}, {"atoms": "Si6–F9", "group": "F", "length_ang": 1.61, "bond_order": 0.62, "charge": -0.59, "hydrogen_bonds_accepted": 0, "angle_from_the_leaving_atom": 107}]}, {"point": "saddle 1", "what": "Between the two ends of its descents, Si6–F10 forms.", "unstable_mode_per_cm": "189i", "that_mode_mostly_changes": ["Si6–F10"], "free_energy_at_25_C_kJ_per_mol": {"ωB97M-V": 29.1, "PBE0-D3(BJ)": 28.2, "r²SCAN-D4": 19.1, "LC-ωPBE-D3(BJ)": 38.6, "ωB97M-V in C-PCM": 20.6}, "energy_without_thermal_terms_by_ωB97M-V_kJ_per_mol": -75.1, "centre": "Si6", "centre's_charge": 1.98, "centre's_neighbours": [{"atoms": "Si6–O5", "group": "O(Si), which leaves", "length_ang": 1.622, "bond_order": 0.71, "charge": -1.02, "hydrogen_bonds_accepted": 0}, {"atoms": "Si6–O7", "group": "OH", "length_ang": 1.637, "bond_order": 0.76, "charge": -0.91, "hydrogen_bonds_accepted": 0, "angle_from_the_leaving_atom": 116}, {"atoms": "Si6–O8", "group": "OH", "length_ang": 1.647, "bond_order": 0.73, "charge": -0.89, "hydrogen_bonds_accepted": 1, "angle_from_the_leaving_atom": 117}, {"atoms": "Si6–F9", "group": "F", "length_ang": 1.636, "bond_order": 0.57, "charge": -0.62, "hydrogen_bonds_accepted": 0, "angle_from_the_leaving_atom": 101}, {"atoms": "Si6–F10", "group": "F", "length_ang": 2.296, "bond_order": 0.18, "charge": -0.67, "hydrogen_bonds_accepted": 2, "angle_from_the_leaving_atom": 85}]}, {"point": "intermediate 1", "what": "an adduct", "molecules": "Si₂H₅O₆F₂⁻ + 4 H₂O", "free_energy_at_25_C_kJ_per_mol": {"ωB97M-V": 1.9, "PBE0-D3(BJ)": 3.4, "r²SCAN-D4": -4.9, "LC-ωPBE-D3(BJ)": 11.5, "ωB97M-V in C-PCM": -6.6}, "energy_without_thermal_terms_by_ωB97M-V_kJ_per_mol": -101.3, "centre": "Si6", "centre's_charge": 1.95, "centre's_neighbours": [{"atoms": "Si6–O5", "group": "O(Si), which leaves", "length_ang": 1.653, "bond_order": 0.67, "charge": -1.03, "hydrogen_bonds_accepted": 0}, {"atoms": "Si6–O7", "group": "OH", "length_ang": 1.667, "bond_order": 0.72, "charge": -0.92, "hydrogen_bonds_accepted": 0, "angle_from_the_leaving_atom": 118}, {"atoms": "Si6–O8", "group": "OH", "length_ang": 1.684, "bond_order": 0.67, "charge": -0.89, "hydrogen_bonds_accepted": 1, "angle_from_the_leaving_atom": 118}, {"atoms": "Si6–F9", "group": "F", "length_ang": 1.716, "bond_order": 0.47, "charge": -0.63, "hydrogen_bonds_accepted": 1, "angle_from_the_leaving_atom": 93}, {"atoms": "Si6–F10", "group": "F", "length_ang": 1.765, "bond_order": 0.45, "charge": -0.63, "hydrogen_bonds_accepted": 1, "angle_from_the_leaving_atom": 91}]}, {"point": "saddle 2", "what": "Between the two ends of its descents, Si6–O5 breaks.", "unstable_mode_per_cm": "68i", "that_mode_mostly_changes": ["O5–Si6"], "free_energy_at_25_C_kJ_per_mol": {"ωB97M-V": 64.1, "PBE0-D3(BJ)": 60.3, "r²SCAN-D4": 49.4, "LC-ωPBE-D3(BJ)": 75.3, "ωB97M-V in C-PCM": 52.3}, "energy_without_thermal_terms_by_ωB97M-V_kJ_per_mol": -34.3, "centre": "Si6", "centre's_charge": 2.01, "centre's_neighbours": [{"atoms": "Si6–O5", "group": "O(Si), which leaves", "length_ang": 2.562, "bond_order": 0.14, "charge": -1.04, "hydrogen_bonds_accepted": 2}, {"atoms": "Si6–O7", "group": "OH", "length_ang": 1.616, "bond_order": 0.8, "charge": -0.92, "hydrogen_bonds_accepted": 0, "angle_from_the_leaving_atom": 81}, {"atoms": "Si6–O8", "group": "OH", "length_ang": 1.614, "bond_order": 0.8, "charge": -0.93, "hydrogen_bonds_accepted": 0, "angle_from_the_leaving_atom": 84}, {"atoms": "Si6–F9", "group": "F", "length_ang": 1.61, "bond_order": 0.61, "charge": -0.58, "hydrogen_bonds_accepted": 0, "angle_from_the_leaving_atom": 77}, {"atoms": "Si6–F10", "group": "F", "length_ang": 1.629, "bond_order": 0.58, "charge": -0.61, "hydrogen_bonds_accepted": 0, "angle_from_the_leaving_atom": 175}]}, {"point": "the products' complex", "molecules": "SiH₃O₃F₂⁻ + SiH₄O₄ + 3 H₂O", "free_energy_at_25_C_kJ_per_mol": {"ωB97M-V": 12.4, "PBE0-D3(BJ)": 12.8, "r²SCAN-D4": 4.8, "LC-ωPBE-D3(BJ)": 23.2, "ωB97M-V in C-PCM": 5.0}, "energy_without_thermal_terms_by_ωB97M-V_kJ_per_mol": -92.3, "centre": "Si6", "centre's_charge": 1.95, "centre's_neighbours": [{"atoms": "Si6–O5", "group": "OH(Si), which leaves", "length_ang": 4.82, "bond_order": 0, "charge": -0.96, "hydrogen_bonds_accepted": 0}, {"atoms": "Si6–O7", "group": "OH", "length_ang": 1.673, "bond_order": 0.71, "charge": -0.92, "hydrogen_bonds_accepted": 0}, {"atoms": "Si6–O8", "group": "OH", "length_ang": 1.674, "bond_order": 0.68, "charge": -0.89, "hydrogen_bonds_accepted": 1}, {"atoms": "Si6–F9", "group": "F", "length_ang": 1.731, "bond_order": 0.46, "charge": -0.63, "hydrogen_bonds_accepted": 1}, {"atoms": "Si6–F10", "group": "F", "length_ang": 1.722, "bond_order": 0.48, "charge": -0.66, "hydrogen_bonds_accepted": 0}, {"atoms": "Si6–O12", "group": "OH", "length_ang": 1.686, "bond_order": 0.67, "charge": -0.89, "hydrogen_bonds_accepted": 1}]}], "barrier": {"at_25_C_kJ_per_mol": {"ωB97M-V": 64.1, "PBE0-D3(BJ)": 65.7, "r²SCAN-D4": 59.3, "LC-ωPBE-D3(BJ)": 75.3, "ωB97M-V in C-PCM": 60.3}, "range_over_the_methods_kJ_per_mol": 16.0, "that_range_as_percent_of_ωB97M-V's_barrier": 25, "by_ωB97M-V_it_runs": "from the separate reactants to saddle 2", "its_parts_by_ωB97M-V_kJ_per_mol": {"energy_in_a_vacuum": -134.6, "the_continuum": 100.3, "zero_point_energy": 22.5, "thermal_enthalpy": -12.5, "minus_T_times_entropy": 88.4}, "the_same_rise_by_the_structures'_B3LYP-D4_kJ_per_mol": 61.2, "the_same_rise_in_repeats_kJ_per_mol": {"ωB97M-V/def2-QZVPPD": 66.5, "ωB97M-V by Psi4": 64.1}}, "rates": [{"celsius": 25, "barrier_by_ωB97M-V_kJ_per_mol": 64.1, "log10_of_the_rate_per_second_with_1_mol_per_L_of_etchant": {"ωB97M-V": 1.6, "PBE0-D3(BJ)": 1.3, "r²SCAN-D4": 2.4, "LC-ωPBE-D3(BJ)": -0.4, "ωB97M-V in C-PCM": 2.2}, "log10_of_the_dilute_rate_constant_from_the_separate_reactants_by_ωB97M-V_L_per_mol_s": 1.6}, {"celsius": 80, "barrier_by_ωB97M-V_kJ_per_mol": 79.2, "log10_of_the_rate_per_second_with_1_mol_per_L_of_etchant": {"ωB97M-V": 1.2, "PBE0-D3(BJ)": 1.7, "r²SCAN-D4": 3.3, "LC-ωPBE-D3(BJ)": -0.5, "ωB97M-V in C-PCM": 2.9}}], "net_reaction": {"about": "That bond's reaction with the neutral reagent, between separate molecules in the continuum with no explicit water, each at 1 mol/L but for water, which is pure. Against eight measured equilibria, ωB97M-V's net reactions are 28 kJ/mol (109%) too favourable for the four in which HF replaces a borate's OH, and 6 (47%) off on average for the rest. Against the NBS tables (Wagman et al., J. Phys. Chem. Ref. Data 11, Suppl. 2, 1982), ωB97M-V in SMD hydrates a lone HF 14 kJ/mol (43%) too weakly, and a water 4 kJ/mol (16%) too strongly, which by itself makes the side with HF too high.", "smiles": "F + O[Si](O)(O)O[Si](O)(O)F >> O[Si](O)(F)F + O[Si](O)(O)O", "free_energy_at_25_C_kJ_per_mol": {"ωB97M-V": -26.9, "PBE0-D3(BJ)": -25.4, "r²SCAN-D4": -29.9, "LC-ωPBE-D3(BJ)": -23.7, "CCSD(T)": -26.3, "ωB97M-V in C-PCM": -23.3}, "energy_without_thermal_terms_by_ωB97M-V_kJ_per_mol": -18.4}, "other_saddles_or_held_points": {"about": "These are the structures' own B3LYP-D4 energies, with no thermal terms, above the reactants' complex. None is on the paths above.", "list": [{"between": ["the products' complex", "an adduct"], "is_a_saddle": true, "energy_kJ_per_mol": 89.5, "changing_bonds_ang": ["O–H 1.53", "O–Si 2.26", "O–H 1.03"]}, {"between": ["intermediate 1", "an adduct"], "is_a_saddle": true, "energy_kJ_per_mol": 100.5, "changing_bonds_ang": ["O–H 1.51", "O–H 1.17", "O–H 1.03", "O–H 1.26"]}]}, "starts_in_the_search": 9360, "series": ["Si–OSi(OH)₃, with OH or F on the centre, in which what changes is the number of F groups on the centre", "M(OH)₂F–OM(OH)₃, in which what changes is the element M", "Si(OH)₂F–OSi(OH)₃ with each etchant"], "structures_ang": {"the separate cluster": ["O -1.373 -2.008 1.056", "Si -1.193 -0.834 -0.059", "O -0.459 -1.336 -1.431", "O -2.723 -0.322 -0.278", "O -0.245 0.373 0.488", "Si 1.176 1.127 0.499", "O 1.483 1.993 -0.837", "O 2.341 0.025 0.709", "F 1.125 2.130 1.755", "H -0.593 -2.498 1.358", "H -0.848 -2.066 -1.935", "H -2.898 0.391 -0.910", "H 0.929 2.752 -1.075", "H 3.277 0.275 0.660"], "the reactants' complex": ["O -0.985 2.193 -1.838", "Si 0.200 1.170 -1.396", "O 1.312 1.187 -2.589", "O 0.947 1.580 -0.005", "O -0.456 -0.328 -1.234", "Si -0.324 -1.785 -0.544", "O -1.446 -2.006 0.588", "O 1.199 -2.071 -0.040", "F -0.566 -2.872 -1.707", "F -2.496 0.063 1.515", "O 3.029 -0.827 -1.836", "O -0.216 0.904 2.318", "O 1.682 -1.077 2.364", "O -3.154 1.811 -0.303", "H 3.263 -1.459 -2.533", "H 2.025 0.514 -2.454", "H 0.505 1.392 0.865", "H -1.914 -1.183 0.967", "H 1.441 -1.722 0.870", "H -2.927 1.125 0.387", "H 2.486 -1.343 -1.200", "H -1.144 0.609 2.074", "H -0.309 1.574 3.011", "H 1.018 -0.348 2.443", "H 2.545 -0.635 2.396", "H -3.889 1.430 -0.807", "H -1.828 2.103 -1.311"], "saddle 1": ["O 2.605 0.024 1.218", "Si 2.072 0.112 -0.317", "O 3.334 0.485 -1.292", "O 1.494 -1.338 -0.797", "O 0.906 1.237 -0.479", "Si -0.319 2.120 0.112", "O -1.102 3.069 -0.967", "O -1.111 1.511 1.422", "F 0.494 3.299 0.903", "F -1.665 0.582 -0.936", "O -2.616 -1.551 0.267", "O -0.460 -1.034 -2.563", "O -0.195 -2.454 1.239", "O 0.525 -0.371 2.888", "H 1.908 -0.107 1.920", "H 3.785 1.333 -1.163", "H 0.804 -1.302 -1.524", "H -1.703 2.550 -1.526", "H -1.789 0.857 1.194", "H -3.025 -2.136 -0.388", "H -2.306 -0.758 -0.244", "H -0.944 -0.358 -2.011", "H -0.169 -0.563 -3.357", "H -1.082 -2.190 0.892", "H 0.426 -2.191 0.528", "H -0.066 0.345 2.580", "H 0.201 -1.170 2.400"], "intermediate 1": ["O 1.586 -0.607 1.185", "Si 1.224 -0.596 -0.419", "O 2.433 0.187 -1.187", "O 1.167 -2.130 -0.973", "O -0.188 0.154 -0.691", "Si -1.734 0.476 -0.202", "O -2.530 1.764 -0.899", "O -2.404 -0.526 0.974", "F -1.222 1.521 1.059", "F -2.389 -0.590 -1.448", "O 2.608 2.801 -0.450", "O -0.959 -2.586 -2.570", "O -0.470 -1.413 2.734", "O 1.320 2.136 1.882", "H 0.882 -0.960 1.794", "H 2.561 1.146 -0.967", "H 0.432 -2.348 -1.605", "H -3.007 1.529 -1.708", "H -2.869 -1.292 0.607", "H 3.508 3.100 -0.250", "H 2.170 2.690 0.432", "H -1.523 -1.853 -2.235", "H -0.792 -2.372 -3.500", "H -0.548 -2.377 2.804", "H -1.233 -1.134 2.173", "H 1.599 1.198 1.839", "H 0.377 2.080 1.624"], "saddle 2": ["O -2.175 0.715 1.075", "Si -0.591 0.340 1.329", "O 0.055 1.614 2.138", "O -0.481 -0.957 2.376", "O 0.181 -0.117 0.011", "Si 2.112 -1.795 -0.131", "O 1.400 -2.128 -1.543", "O 1.531 -2.320 1.280", "F 2.871 -0.377 -0.067", "F 3.419 -2.757 -0.268", "O 0.712 3.692 0.501", "O -1.058 -1.023 -2.020", "O -3.461 -0.959 -0.685", "O 1.284 1.833 -1.410", "H -2.686 0.108 0.485", "H 0.252 2.425 1.603", "H -0.683 -0.844 3.316", "H 0.510 -1.772 -1.780", "H 0.774 -1.868 1.731", "H -0.047 4.216 0.202", "H 0.947 3.112 -0.270", "H -1.027 -0.391 -2.753", "H -0.652 -0.543 -1.216", "H -3.643 -1.835 -0.311", "H -2.672 -1.087 -1.266", "H 2.234 1.647 -1.442", "H 0.896 1.071 -0.884"], "the products' complex": ["O 3.423 -1.983 -1.875", "Si 2.124 -1.391 -1.065", "O 2.048 0.176 -1.518", "O 2.389 -1.542 0.543", "O 0.825 -2.263 -1.538", "Si -1.094 2.041 -0.524", "O -1.761 3.542 -0.205", "O 0.442 1.656 0.020", "F -1.818 1.471 0.942", "F -0.408 2.608 -1.998", "O -1.577 -1.742 -0.507", "O -1.969 0.860 -1.351", "O -1.581 -0.891 2.180", "O 0.965 0.035 2.213", "H 3.526 -2.944 -1.934", "H 1.465 0.780 -0.982", "H 1.883 -0.979 1.183", "H -1.553 4.200 -0.883", "H 0.521 1.202 0.888", "H -0.061 -2.083 -1.113", "H -1.584 -1.652 0.468", "H -1.818 0.879 -2.308", "H -1.768 -0.828 -0.827", "H 1.333 0.326 3.060", "H -2.201 -1.084 2.900", "H 0.090 -0.378 2.412", "H -1.843 -0.016 1.818"]}, "run_times": ["search by a learned potential (OrbMol-v2) plus a model of solvation (27 atoms): 927 s on 32 vCPUs (AMD EPYC).", "convergence of saddles, with the descents to their ends, by B3LYP-D4 in C-PCM water, in PySCF, 4 runs (27 atoms): 584 to 1,091 s each on 16 vCPUs (AMD EPYC, Intel Xeon).", "relaxation of the lowest candidates by B3LYP-D4 in C-PCM water, in PySCF, 3 runs (27 atoms): 416 to 567 s each on 16 vCPUs (AMD EPYC, Intel Xeon).", "vibrations by B3LYP-D4 in C-PCM water, in PySCF, 5 runs (27 atoms): 559 to 649 s each on 32 vCPUs (AMD EPYC, Intel Xeon).", "def2-TZVPD single points in PySCF, in four functionals in SMD water, and in ωB97M-V also in C-PCM and a vacuum, 7 runs (27 atoms): 581 to 784 s each on 8 vCPUs (AMD EPYC, Intel Xeon).", "search by a learned potential (OrbMol-v2) plus a model of solvation, 2 runs (13 to 14 atoms): 110 to 417 s each on 16 vCPUs (AMD EPYC, Intel Xeon).", "relaxation of the lowest candidates by B3LYP-D4 in C-PCM water, in PySCF (14 atoms): 283 s on 8 vCPUs (AMD EPYC).", "vibrations by B3LYP-D4 in C-PCM water, in PySCF (14 atoms): 184 s on 16 vCPUs (AMD EPYC).", "relaxation of the lowest candidates by B3LYP-D4 in C-PCM water, in PySCF, 4 runs (2 to 13 atoms): 12 to 125 s each on 4 vCPUs (AMD EPYC).", "vibrations by B3LYP-D4 in C-PCM water, in PySCF, 4 runs (2 to 13 atoms): 7 to 176 s each on 4 vCPUs (AMD EPYC).", "search by a learned potential (OrbMol-v2) plus a model of solvation, 3 runs (2 to 9 atoms): 11 to 208 s each on 4 vCPUs (AMD EPYC).", "ωB97M-V/def2-QZVPPD single point in SMD water, in PySCF, 5 runs (27 atoms): 368 to 473 s each on 16 vCPUs (AMD EPYC, Intel Xeon).", "def2-TZVPD single points in PySCF, in four functionals in SMD water, and in ωB97M-V also in C-PCM and a vacuum, 5 runs (2 to 14 atoms): 11 to 247 s each on 4 vCPUs (AMD EPYC, Intel Xeon).", "ωB97M-V/def2-QZVPPD single point in SMD water, in PySCF, 2 runs (13 to 14 atoms): 90 to 176 s each on 4 vCPUs (AMD EPYC, Intel Xeon)."]}